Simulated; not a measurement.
{"formula": "ZnNi2O4", "space_group": "I4_1/amd", "property": "effective masses", "method": {"name": "r²SCAN+U without spin–orbit coupling or phonons, as the bare bands' conductivity masses, averaged over each edge's carriers at 300 K", "program": "The DFT code and BoltzTraP2 26.3.1", "known_error": "Our tests don't cover masses that fail their checks, or that are from a gap under 0.1 eV."}, "notes": ["Carrier masses, by BoltzTraP2 on the DFT code's bands in r²SCAN+U without spin–orbit coupling, whose gap is 0.06 eV. They are averaged over the carriers in all of a band edge's valleys at 300 K, with one relaxation time. Below, k is in the reciprocal axes of the conventional cell. The figures in these notes are only a guide, and aren't given as values.", "These masses can depend strongly on the U, and with the same U two codes differed by a quarter in one of our tests. Real carriers in such a crystal may hop as small polarons, which are left out.", "The remaining notes are on the crystal's structure and ground state.", "In our tests on oxides, the gap in r²SCAN with a U missed measured ones by 0.5 eV on average, and was about as often too wide as too narrow.", "r²SCAN+U can choose the wrong magnetic order, or give one to a crystal that really has none.", "With a U, an order of the d orbitals can distort a crystal far more than it really does."], "caution": "Some of these results are doubtful; see the notes after them.", "values": {"electron_mass_mₑ": null, "hole_mass_mₑ": null}, "structure": {"origin_choice": 2, "cell": {"a": 5.602, "c": 8.801}, "sites": [["Zn", "4a", 0, 0.75, 0.125], ["Ni", "8d", 0, 0, 0.5], ["O", "16h", 0, 0.0241, 0.2618]], "relaxed_in": "r²SCAN+U (U = 2.4 eV on Ni)", "starting_structure": "a calculated one from the Materials Project"}, "ground_state": {"method": "r²SCAN+U", "program": "dft", "energy_above_hull_meV_per_atom": 0, "magnetic_order": "ferromagnetic", "kind_of_order_is_decided_in_this_method": false}, "notes_on_the_results": {"notes": ["Electrons, whose edge lies at a point near k = (0.44, 0.43, 0.57): 1.29 mₑ in the ab plane and 1.38 along c, with a harmonic mean of 1.32. Their density-of-states mass, that of one band with both spins which would hold as many carriers as all their valleys do, is 2.37 mₑ. At the edge's own wavevector, the next band of its spin lies 0.13 eV higher. Among the states within 0.1 eV of the edge, that vertical distance falls to zero. The other spin's edge lies about 1.47 eV higher.", "Holes, whose edge lies at Γ: 2.44 mₑ in the ab plane and 1.22 along c, with a harmonic mean of 1.83. Their density-of-states mass, that of one band with both spins which would hold as many carriers as all their valleys do, is 1.14 mₑ. At the edge's own wavevector, the next band of its spin lies 0.30 eV lower. Among the states within 0.1 eV of the edge, that vertical distance falls to about 0.26 eV. The other spin's edge lies about 1.04 eV lower.", "With a gap under 0.1 eV the masses are unsure, since a slight error in the levels could close it, or change a light mass greatly.", "The remaining notes are on the crystal's structure and ground state.", "The crystal's relaxation began in space group Fd-3m with 14 atoms in the primitive cell, and didn't keep that symmetry.", "The magnetic order is undecided, since the lowest states are too close to rank with confidence."]}, "run_times": {"this_property": ["r²SCAN+U single point with band energies, 7 runs (14 atoms, 9×9×9 k-mesh, spin-polarised): from 13 s (bands at 1 k-point) to 26 s (bands at 320 k-points) on 16 vCPUs (AMD EPYC), summing to 2.4 min.", "BoltzTraP2, band interpolation and Boltzmann transport (14 atoms, 7 bands, 544 irreducible k-points): 30 s on 4 vCPUs (AMD EPYC).", "Together these used 40 vCPU-minutes."]}}